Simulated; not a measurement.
{"formula": "Sr3PtAl3Ge2", "space_group": "P-62m", "property": "plasma frequency and Fermi velocity", "method": {"name": "r²SCAN", "program": "The DFT code and BoltzTraP2 26.3.1", "known_error": "In our tests on 28 metals, its plasma frequencies missed the measured ones by 13% in the median and were mostly too high, most of all in the magnets Fe and FeSn, at 1.7 and 2.6 times the measured."}, "notes": ["BoltzTraP2 interpolated the bands from 96 irreducible k-points. The sums over the Fermi surface are at 300 K, without spin–orbit coupling. The plasma frequency is Drude's, unscreened. All electrons are taken to have one mean free path λ, which isn't calculated. Correlations that make electrons heavier are left out."], "structure": {"cell": {"a": 7.261, "c": 4.504}, "sites": [["Sr", "3f", 0.4255, 0, 0], ["Pt", "1a", 0, 0, 0], ["Al", "3g", 0.7785, 0, 0.5], ["Ge", "2d", "1/3", "2/3", 0.5]], "relaxed_in": "r²SCAN", "starting_structure": "a calculated one from the Alexandria database"}, "values": {"plasma_frequency_eV": 2.88, "rms_fermi_velocity_1e5_m_per_s": 4.43, "resistivity_times_mean_free_path_1e-16_ohm_m2": 29.3, "lowest_plasma_frequency_eV": 2.17, "highest_plasma_frequency_eV": 3.17, "resistivity_times_mean_free_path_along_best_axis_1e-16_ohm_m2": 24.1, "resistivity_times_mean_free_path_along_worst_axis_1e-16_ohm_m2": 51.4}, "ground_state": {"method": "r²SCAN", "program": "dft", "energy_above_hull_meV_per_atom": 119, "magnetic_order": "none"}, "notes_on_the_results": {"notes": ["The plasma frequency is 3.17 eV in the ab plane and 2.17 along c, with a root mean square of 2.88. On their own k-mesh, these sums have 0.37 states per eV and atom at the Fermi level.", "The resistivity times λ is 24.1 × 10⁻¹⁶ Ω m² in the ab plane and 51.4 along c, with a harmonic mean of 29.3."]}, "run_times": {"this_property": ["r²SCAN single point with band energies, 2 runs (9 atoms, 324 k-points): 26 s (bands at 48 k-points) and 34 s (bands at 96 k-points) on 4 vCPUs (Intel Xeon).", "r²SCAN single point with band energies (9 atoms, 324 k-points, bands at 320 k-points): 26 s on 16 vCPUs (Intel Xeon).", "BoltzTraP2, band interpolation and Boltzmann transport, 2 runs (9 atoms, 3 bands): 4 s (48 irreducible k-points) and 4 s (96 irreducible k-points) on 4 vCPUs (AMD EPYC).", "Together these used 11 vCPU-minutes."]}}